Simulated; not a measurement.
{"step": "Al(CH3CH(CH2)CH3)3* → Al(CH3CH(CH2)CH3)2* + CH3CH(CH2)CH3*", "covered_by": "(Cp)*, 4 in the cell, or 2.5 a nm²", "abbreviations": {"CH3CH(CH2)CH3": "isobutyl, C4H9", "Cp": "cyclopentadienyl, C5H5"}, "face": "RuAl(100)", "about": "Part of a network of reactions for the thermal atomic layer deposition of RuAl on itself. The slab was cut from the crystal at rev-vdW-DF2's lattice (a = 2.993 Å), and is 8.8 Å thick, with its lowest 57% of atoms held and Al outermost. In rev-vdW-DF2 it had the lowest surface energy of 8 endings of 5 low-index faces that aren't polar, each in its smallest cell, at chemical potentials midway between those of the film's equilibria with its two neighbouring solids. In rev-vdW-DF2's tests of this slab with Cl, CO and an adatom, a finer k-mesh than the energies' moved an energy of adsorption by up to 0.02 eV (0.9%), a wider cell (where the site was the same) by 0.02 eV (0.9%), and more held layers by 0.02 eV (1.2%), where the percentages are of those energies' mean size.", "method": "Plane-wave PAW DFT in our DFT code. rev-vdW-DF2 made the structures and vibrations, from starts that learned potentials proposed, and r²SCAN+rVV10, optB88-vdW and RPBE are single points on those structures. optB88-vdW is close kin to rev-vdW-DF2, so their agreement shows little. RPBE has no dispersion, so it binds large fragments too weakly, to the slab and to each other. A star marks what is adsorbed. Energies are electronic, with no zero-point energy unless they say so. PET-MAD ran with D3 dispersion. The slab is Al72Ru54, with its lowest 72 atoms held, in a cell of 1.61 nm² by 30 Å, with a dipole correction. Its k-mesh is 2×2 shifted for structures and 3×3 for energies, which are extrapolated from a Gaussian smearing of 0.2 eV. Each energy had a search for lower electronic states. rev-vdW-DF2's also tested for a magnet, and the other methods have spin only where it found one. In a bond or a structure the slab's atoms are marked (s) and the layer's (l), and z is from the slab's highest atom under the layer alone. Atoms count as bonded within 1.22 times the sum of their covalent radii plus 0.1 Å, and hollows of different stacking aren't told apart. Wavenumbers are with the slab held still, so by the reduced mass the stretch of a bond to one of its atoms is too low, by up to about half where that atom is much the lighter. The layer is held still too, so the stretch of a heavy atom's bond to one of its light atoms can be several times too low. The layer's copies are spectators, and whatever the equation names is added to them. Every structure has that same count, which stay whole on the slab but are arranged anew, and its energy is taken against the layer alone, as its own search arranged it, which needn't be the lowest way. What is added can squeeze the spectators into the rest of a small cell, which can cost more than on a wide face at this coverage. Only a metal atom that is added, bare or in a complex, may bond to spectators, and not if one of its ligands is their like. Any other bond to one counts as another species, and so as another step. Whether such a layer would form, or last at a process's temperature, isn't tested here. Each reactant and product is at its lowest found, in a cell of its own with the whole layer. But Al(CH3CH(CH2)CH3)3* was sought by landing the free molecule, so a lower form may lie behind a barrier. A path may pass through such a form, and the values still count from the given one.", "the_layer_alone_in_rev-vdW-DF2": {"copies_by_their_bonds": {"C to 1 Al": 3, "C to 1 Al (×2)": 1}}, "search": "The learned potential PET-MAD began 18 scans and 40 guesses with the bonds half made, tried tops in 160 further arrangements of the spectators, and refined the lowest. A further search put DFT's top on the clean face among the spectators. DFT tried only the lowest few paths, and a lower one may exist. Moves between sites, of the spectators too, are taken to be faster than the step.", "known_errors": ["Against 15 barriers of small molecules on Ru, Rh, Ir and NiAl, derived from measurements (three are those of functionals that match molecular beams, one of them RPBE), the mean absolute error was 0.41 eV (46% of the mean size) in rev-vdW-DF2, 0.50 (55%) in r²SCAN+rVV10, 0.35 (39%) in optB88-vdW and 0.16 (18%) in RPBE. On average rev-vdW-DF2 put the 7 from the gas 0.56 eV (77%) too low, the 5 splittings on the surface 0.29 eV (31%) too low and the 3 recombinations 0.28 eV (22%) too high. In rev-vdW-DF2, 29 differences between them of over 0.2 eV (0.87 on average) were 58% off, and 86% had the right sign. So rev-vdW-DF2 missed our pass mark (0.2 eV and 25%, with differences under 50% off and 85% right in sign). RPBE met it. Trends between faces are barely tested. No measured case had a halogen, a precursor or a large ligand, or was on Mo or a silicide.", "In all 26 whole reactions that were checked against tabulated enthalpies (of metal halides, carbonyls and RuO₄), all four methods put the way from the gaseous precursor to the film too far uphill, by a mean 1.6 to 1.9 eV a molecule (47% to 57% of the mean size). Their spread doesn't show this error, and how it's shared among the steps is unknown.", "That check is of clean faces. Among spectators only two values were checked, water's binding among O on Ru and CO's barrier to burning among O on Rh (with 0.44 of a layer, against the measured 0.5), and the mean absolute error was 0.18 eV (20% of the mean size) in rev-vdW-DF2, 0.33 (37%) in r²SCAN+rVV10, 0.18 (21%) in optB88-vdW and 0.27 (30%) in RPBE. These are too few for a pass.", "A lower arrangement may exist. A fragment that is no step's reactant has seldom had such a start.", "Of 161 random states and tops on covered faces, a search twice as long from another seed found one lower by over 0.1 eV for 29 (18%), by 1.12 eV at most, and only a higher one for 25. It found one for 1 of the 2 that had none.", "In 14 random cases with no spin in the narrower cells, VASP's r²SCAN+rVV10 gave the saddles' heights over their two ends within 0.008 eV of this program's on average (1.0% of their mean size), and 0.04 eV at worst."], "outcome": "The top is a saddle that was converged on DFT's forces, with a negative curvature along its mode. DFT relaxations from its two sides gave the structures before and after it. Those could stop at 0.05 eV/Å, so either may be a shelf and no true minimum.", "top_above_the_reactants_eV": {"covered": {"rev-vdW-DF2": 0.77, "r²SCAN+rVV10": 0.91, "optB88-vdW": 0.75, "RPBE": 1.8, "range": "1.05 eV, 99% of their mean size (0.16 eV without RPBE)"}, "clean": {"rev-vdW-DF2": 0.71, "r²SCAN+rVV10": 1.01, "optB88-vdW": 0.62, "RPBE": 0.34}}, "top_above_the_free_molecule_eV": {"covered": {"rev-vdW-DF2": -0.16, "r²SCAN+rVV10": -0.1, "optB88-vdW": -0.48, "RPBE": 2.44, "range": "2.92 eV, 367% of their mean size (0.38 eV without RPBE)", "signs": "differ, but only by RPBE's"}, "clean": {"rev-vdW-DF2": -0.97, "r²SCAN+rVV10": -0.82, "optB88-vdW": -1.16, "RPBE": 0.55}}, "rise_of_the_top_from_the_clean_face_eV": {"rev-vdW-DF2": 0.82, "r²SCAN+rVV10": 0.72, "optB88-vdW": 0.68, "RPBE": 1.9, "range": "1.22 eV, 118% of their mean size (0.14 eV without RPBE)", "signs": "agree"}, "rates": {"about": "By transition-state theory, at kT/h over the highest in free energy of the top and the two sides, with no tunnelling, diffusion or count of equivalent paths. Where two fragments meet, a constant is per site, and is to be multiplied by both coverages. The adsorbate's atoms vibrate harmonically on a rigid slab, with imaginary modes and those under 50 cm⁻¹ raised to that, which understates the entropy of what is loosely bound. They leave out the layer's own vibrations and the entropy of its arrangements. The products apart have no energy here, so no rise to them is counted.", "°C": [200, 300, 400], "forward": {"rev-vdW-DF2_zero_point_change_to_the_top_eV": -0.02, "rev-vdW-DF2_prefactor_over_the_top_at_300_°C_per_s": "2.4e+11", "log10_rate_constant_per_s": {"rev-vdW-DF2": [3.4, 4.8, 5.8], "r²SCAN+rVV10": [1.9, 3.5, 4.7], "optB88-vdW": [3.6, 5.0, 6.0], "RPBE": [-7.6, -4.3, -2.0], "range": [11.2, 9.3, 8.0], "range_without_RPBE": [1.7, 1.5, 1.3]}}, "from_the_gas": {"about": "Of an ideal gas that is trapped at every collision, and then either leaves or takes this step, on 15 sites a nm². It assumes a free way to where the path begins, which may be a ready hole in the layer, so the real chance may be orders of magnitude lower.", "collisions_per_site_and_s_at_10_Pa": [5700.0, 5200.0, 4800.0], "log10_chance_per_collision_if_the_way_in_is_free": {"rev-vdW-DF2": [-6.8, -6.9, -7.0], "r²SCAN+rVV10": [-7.4, -7.4, -7.4], "optB88-vdW": [-3.4, -4.1, -4.6], "RPBE": [-34.6, -29.8, -26.5], "range": [31.2, 25.7, 21.9], "range_without_RPBE": [4.0, 3.3, 2.8]}}}, "in_rev-vdW-DF2": {"apart": {"Al(CH3CH(CH2)CH3)3*": "it lies clear of the slab; Al to a spectator's C"}, "along_the_path": {"before": {"eV_against_the_top_on_the_structures_mesh": -0.67, "parting_Al1–C2_Å": 2.01, "bonded": "it lies clear of the slab"}, "top": {"eV_against_the_top_on_the_structures_mesh": 0.0, "parting_Al1–C2_Å": 2.35, "bonded": "C to 1 Al; Al to a spectator's C"}, "after": {"eV_against_the_top_on_the_structures_mesh": -0.51, "parting_Al1–C2_Å": 3.65, "bonded": "C to 1 Al; Al to a spectator's C"}}, "at_the_top": {"bonds_to_the_slab_Å": {"C2–Al(s)": [2.4]}, "own_bonds_Å": {"Al1–C2": 2.35, "C2–C5": 1.53, "C5–C7": 1.53, "C5–C11": 1.54, "Al1–C15": 2.02, "C15–C18": 1.54, "C18–C20": 1.53, "C18–C24": 1.53, "Al1–C28": 2.02, "C28–C31": 1.54, "C31–C33": 1.53, "C31–C37": 1.53}, "bader_charge_e": -0.02, "bader_charges_e": {"Al1": 2.21, "C2": -0.75, "C5": 0.09, "C7": 0.01, "C11": 0.02, "C15": -0.64, "C18": 0.09, "C20": 0.02, "C24": 0.02, "C28": -0.65, "C31": 0.09, "C33": 0.03, "C37": 0.02}, "work_function_eV": {"the_layer_alone": 3.81, "with_it": 4.15}, "wavenumbers_cm-1": "417i 42 55 59 64 88 95 98 105 109 121 137 142 149 168 181 191 220 243 252 257 285 293 299 314 333 345 353 373 382 407 413 430 470 551 569 581 625 666 741 794 796 812 873 896 898 905 934 936 938 941 948 950 1000 1020 1026 1052 1093 1142 1148 1156 1162 1164 1166 1193 1202 1279 1293 1295 1297 1317 1322 1340 1341 1345 1350 1362 1364 1376 1392 1395 1429 1429 1434 1436 1438 1441 1447 1449 1451 1454 1455 1457 2727 2862 2867 2880 2901 2913 2917 2920 2922 2923 2934 2936 2945 2976 2978 2980 2984 2991 2993 2994 2995 2998 3002 3007 3016 3041 3081", "to_the_nearest_spectators_Å": ["Al1–C(l) 2.11", "H6–H(l) 2.01", "H12–H(l) 2.06"], "structure_Å": "Al1 0.00 0.00 4.03; C2 0.65 -1.64 2.47; H3 1.25 -0.82 2.07; H4 -0.43 -1.64 2.25; C5 1.31 -2.88 3.07; H6 2.06 -3.25 2.33; C7 0.30 -4.00 3.29; H8 0.78 -4.88 3.74; H9 -0.17 -4.31 2.35; H10 -0.49 -3.68 3.99; C11 2.09 -2.68 4.39; H12 2.82 -1.86 4.33; H13 1.39 -2.45 5.21; H14 2.63 -3.60 4.66; C15 -1.47 -0.89 5.09; H16 -1.17 -0.73 6.14; H17 -1.33 -1.98 4.94; C18 -2.97 -0.58 4.98; H19 -3.29 -0.69 3.92; C20 -3.82 -1.56 5.80; H21 -4.90 -1.35 5.69; H22 -3.56 -1.49 6.87; H23 -3.64 -2.60 5.47; C24 -3.28 0.86 5.41; H25 -2.70 1.59 4.82; H26 -4.35 1.10 5.28; H27 -3.02 1.00 6.47; C28 1.57 0.50 5.20; H29 1.60 -0.37 5.89; H30 2.53 0.46 4.66; C31 1.54 1.78 6.06; H32 2.26 1.65 6.89; C33 1.99 3.00 5.27; H34 3.01 2.86 4.87; H35 1.32 3.19 4.42; H36 2.00 3.91 5.89; C37 0.16 2.03 6.69; H38 -0.18 1.17 7.27; H39 -0.59 2.23 5.91; H40 0.19 2.91 7.36; Al(s) 0.63 -2.06 0.11; C(l) -0.56 1.36 2.51; H(l) 3.09 -4.92 2.79; H(l) 3.32 -0.75 2.67"}}, "notes": ["Al(CH3CH(CH2)CH3)3* is bound differently on the clean face (Al to 4 Al and 1 Ru; C to 1 Al (×2); H to 1 Al), so the two faces' values are of unlike states.", "The two faces' tops are bound in unlike ways, so their difference includes a change of path.", "In RPBE the reactant lies above the free molecule at this structure, so barriers and rates from that state mean little there."], "run_times": ["a search for a fragment's layers with the learned potential PET-MAD (226 atoms): 6,252 s on 16 vCPUs (AMD EPYC).", "anneals by molecular dynamics, and relaxations with a learned potential, and not DFT (166 atoms): 104 s on one shared H100.", "relaxations with a learned potential, and not DFT (166 atoms): 3 s on one shared H100.", "rev-vdW-DF2 relaxation of a slab in our DFT code, 4 runs (166 atoms): 595 to 931 s each on 16 vCPUs (AMD EPYC).", "rev-vdW-DF2 single point on a slab in our DFT code, with a search for lower electronic states, 3 runs (166 atoms): 104 to 471 s each on 16 vCPUs (AMD EPYC, Intel Xeon).", "a search for a fragment's poses with the learned potential PET-MAD (166 atoms): 1,411 s on 16 vCPUs (AMD EPYC).", "a search for a step's saddles with the learned potential PET-MAD, 3 runs (166 to 206 atoms): 3,926 to 9,215 s each on 16 vCPUs (AMD EPYC, Intel Xeon).", "a search for a fragment's poses among spectators with the learned potential PET-MAD (206 atoms): 1,602 s on 16 vCPUs (AMD EPYC).", "rev-vdW-DF2 search for a saddle and its ends in our DFT code, with the learned potential PET-MAD choosing the steps (206 atoms): 3,403 s on 16 vCPUs (AMD EPYC).", "r²SCAN+rVV10 single point on a slab in our DFT code, with a search for lower electronic states (166 atoms): 286 s on 16 vCPUs (AMD EPYC).", "optB88-vdW single point on a slab in our DFT code, with a search for lower electronic states (166 atoms): 90 s on 16 vCPUs (AMD EPYC).", "RPBE single point on a slab in our DFT code, with a search for lower electronic states (166 atoms): 85 s on 16 vCPUs (AMD EPYC).", "rev-vdW-DF2 single point on a slab in our DFT code, with a search for lower electronic states (206 atoms): 604 s on 32 vCPUs (Intel Xeon).", "r²SCAN+rVV10 single point on a slab in our DFT code, with a search for lower electronic states (206 atoms): 159 s on 32 vCPUs (AMD EPYC).", "optB88-vdW single point on a slab in our DFT code, with a search for lower electronic states (206 atoms): 58 s on 32 vCPUs (AMD EPYC).", "RPBE single point on a slab in our DFT code, with a search for lower electronic states (206 atoms): 54 s on 32 vCPUs (AMD EPYC).", "rev-vdW-DF2 force constants of an adsorbate by finite differences in our DFT code, 7 runs (206 atoms): 1,377 to 2,799 s each on 16 vCPUs (AMD EPYC, Intel Xeon)."]}